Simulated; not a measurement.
{"formula": "TaFeRuGa", "space_group": "F-43m", "property": "refractive index and optical absorption", "method": {"name": "r²SCAN by independent particles, moved to HSE06's gap, without excitons, local fields, phonons or spin–orbit coupling", "program": "dft"}, "notes": ["The onsets share the error of HSE06's gap. In our tests on eight compounds of Cr, Fe, Co or Ni without moments, HSE06's gap was always wider than the measured one, by 0.5 to 2.3 eV, about as much as it lay above plain r²SCAN's.", "The remaining notes are on the crystal's structure and ground state.", "r²SCAN puts the magnetic metals Cr, Fe and Co too low in energy beside many of their compounds, so one that has been made can seem unstable, most of all where that element is among its competing phases.", "In an intermetallic compound, boride, carbide or silicide of a transition metal, the gap in r²SCAN can be too wide as well as too narrow."], "caution": "Some of these results are doubtful; see the notes after them.", "values": {"refractive_index_at_long_wavelengths": 4.62, "electronic_permittivity": 21.4, "refractive_index_at_589_nm": 5.45, "abbe_number": null, "onset_of_direct_absorption_at_1_per_μm_eV": 1.45, "onset_above_band_gap_eV": 0.33, "onset_of_direct_absorption_at_10_per_μm_eV": 1.66, "direct_absorption_at_589_nm_per_μm": 12, "efficiency_of_an_ideal_solar_cell_0.5_μm_thick_by_direct_absorption_percent": 23.1}, "structure": {"cell": {"a": 6.025}, "sites": [["Ta", "4a", 0, 0, 0], ["Fe", "4c", 0.25, 0.25, 0.25], ["Ru", "4d", 0.75, 0.75, 0.75], ["Ga", "4b", 0.5, 0.5, 0.5]], "relaxed_in": "r²SCAN", "starting_structure": "a calculated one from the Open Quantum Materials Database"}, "ground_state": {"method": "r²SCAN", "program": "dft", "energy_above_hull_meV_per_atom": 66, "magnetic_order": "none"}, "notes_on_the_results": {"notes": ["The shift to HSE06's gap, of 1.12 eV, is probably set by d or f levels. It would then be false for the other transitions, and this spectrum far from the real one.", "Every transition is moved up by 1.12 eV, which makes the least direct gap 1.45 eV, as in HSE06. The band gap in HSE06 is 1.12 eV, and without phonons nothing is absorbed between the two.", "The transition across r²SCAN's least direct gap, at Γ, is allowed: its Kane energy 2|p|²/m is 1.32 eV, as a mean over polarisations. Several states lie at each end, and the Kane energy is summed over those at one end.", "Up to 8 eV, the mean ε₂, smoothed, has peaks of 36 at 3.7 eV, 33 at 4.2 eV and 31 at 4.9 eV.", "Light of 589 nm lies above the direct gap, so the index there is the real part of a complex one, which we haven't tested and which can change fast with the wavelength. The index rises by 0.1918 from 656 to 486 nm, for an Abbe number of 23.3, which doesn't count, since the crystal absorbs at or near those wavelengths.", "Sunlight (AM1.5G) offers 43.7 mA/cm² above the band gap of 1.12 eV, of which a film 500 nm thick on a mirror, with no reflection at its front, absorbs 30.7 by direct transitions. With only the radiative loss of a perfect absorber with that gap, a film's efficiency would be 23.1%. With so indirect a gap a real film also absorbs with a phonon's help, as silicon does, and could be far more efficient. That is as uncertain as the absorption near the edge.", "The shift exceeds the gap that it corrects, so the strength of the absorption near the edge is uncertain.", "Spin–orbit coupling, which is left out, narrows the least direct gap by 0.08 eV, and may move the onsets by as much."], "on_the_method": {"known_error": "In our test on pyrite, in which so large a shift was set by d levels, this method put the edge of absorption over 1 eV too high."}}, "run_times": {"this_property": ["HSE06 single point with band energies (4 atoms, 7×7×7 k-mesh, bands at 2 k-points): 20 s on 16 vCPUs (AMD EPYC).", "r²SCAN single point with independent-particle optics, 2 runs (4 atoms, 8×8×8 k-mesh): 8 s (1 k-point for the optics, 21 empty bands) and 30 s (28 empty bands) on 4 vCPUs (AMD EPYC).", "Together these used 7.9 vCPU-minutes."]}}